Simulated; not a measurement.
{"formula": "TaV2Ge6", "space_group": "C222", "property": "electric field gradients and quadrupole couplings", "method": {"name": "r²SCAN", "program": "dft", "known_error": "In our tests on 74 crystals, none a known magnet or with a U, 83 quadrupole couplings lay typically 10% from the measured ones, but small ones can be far off, and in four salts with nearly degenerate d orbitals Fe's Mössbauer splittings were mostly 1.6 to 3 times too large."}, "notes": ["The gradients are for atoms at rest. Vzz is the tensor's principal value of largest size. A coupling is the size of eQVzz/h, for the isotope's tabulated quadrupole moment Q (Stone, IAEA, INDC(NDS)-0833, 2021). A site's number counts its element's sites in the structure's order.", "Spin–orbit coupling is left out, which can move the gradients at and beside Ta. In our tests it moved some heavy elements' by next to nothing, and Bi's in Bi₂Se₃ by over half.", "The gradients are those of the magnetic state, whose order, uneven filling of the orbitals or slight distortion can give a site a gradient or an asymmetry that the structure's symmetry forbids. Where it makes a site's atoms differ, the largest is given. An NQR line leaves out the hyperfine field of that order, which would split it."], "caution": "Some of these results are doubtful; see the notes after them.", "structure": {"cell": {"a": 4.87, "b": 8.374, "c": 6.633}, "sites": [["Ta", "2a", 0, 0, 0], ["V", "4k", 0.25, 0.25, 0.6697], ["Ge", "4g", 0, 0.3348, 0], ["Ge", "8l", 0.2447, 0.4144, 0.339]], "relaxed_in": "r²SCAN", "starting_structure": "a calculated one from the Alexandria database"}, "values": {"sites": {"Ta": {"Vzz_1e21_V_per_m2": 2.79, "asymmetry": 0.82, "isotope": "181Ta", "quadrupole_coupling_size_MHz": 214, "highest_NQR_line_MHz": 42.5}, "V": {"Vzz_1e21_V_per_m2": 1.2, "asymmetry": 0.51, "Vzz_axis": "towards a neighbouring Ge", "isotope": "51V", "quadrupole_coupling_size_MHz": 1.5, "highest_NQR_line_MHz": 0.314}, "Ge1": {"Vzz_1e21_V_per_m2": 6.44, "asymmetry": 0.88, "isotope": "73Ge", "quadrupole_coupling_size_MHz": 30.5, "highest_NQR_line_MHz": 4.75}, "Ge2": {"Vzz_1e21_V_per_m2": -8.89, "asymmetry": 0.41, "isotope": "73Ge", "quadrupole_coupling_size_MHz": 42.1, "highest_NQR_line_MHz": 6.92}}}, "ground_state": {"method": "r²SCAN", "program": "dft", "energy_above_hull_meV_per_atom": 92, "magnetic_order": "ferromagnetic", "kind_of_order_is_decided_in_this_method": false}, "notes_on_the_results": {"notes": ["By Löwdin's projections, V's d orbitals hold 4.09 electrons, and dxy + dx²−y² − (dxz + dyz)/2 − dz² is +0.07, with z along the axis of Vzz. These counts move charge from anions to cations, so they compare only between sites with like neighbours, and to about 0.03 electron. A positive imbalance makes Vzz more positive, but uneven p orbitals, which aren't counted, often outweigh it.", "At Ta, Ge1 and Ge2, a coarser mesh of k-points may change the gradient by up to a quarter, or by 0.04 × 10²¹ V/m² where it is small.", "Where the asymmetry is near 1, Vzz's sign and axis say little.", "The remaining notes are on the crystal's structure and ground state.", "The magnetic order is undecided, since the lowest states are too close to rank with confidence. DFT often gives a metal weak moments that the real one lacks, so this one's may not be real."]}, "run_times": {"this_property": ["r²SCAN single point with electric field gradients, 2 runs (9 atoms, spin-polarised): 2.2 min (1,400 k-points) and 3.5 min (3,024 k-points) on 16 vCPUs.", "r²SCAN single point (9 atoms, 600 k-points, spin-polarised): 57 s on 16 vCPUs (AMD EPYC).", "Together these used 1.8 vCPU-hours."]}}